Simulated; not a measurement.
{"formula": "CaMgIn4S8", "space_group": "R3m", "property": "refractive index and optical absorption", "method": {"name": "r²SCAN by independent particles, moved to HSE06's gap, without excitons, local fields, phonons or spin–orbit coupling", "program": "dft", "known_error": "In our tests on 54 crystals with direct gaps over 1.2 eV, it missed the refractive index measured below the gap by 3% on average, while Abbe numbers were about a quarter too high, and absorption near the edge was often only half the measured."}, "notes": ["The onsets share the error of HSE06's gap. In our tests on 150 semiconductors to which it gave 1 to 4 eV, HSE06 missed the measured gap by 0.3 eV on average, and was up to about 1 eV too narrow in ionic ones."], "caution": "Some of these results are doubtful; see the notes after them.", "values": {"refractive_index_at_long_wavelengths": 2.44, "electronic_permittivity": 5.94, "refractive_index_at_589_nm": 2.67, "refractive_index_at_589_nm_by_polarisation": {"across c": 2.67, "along c": 2.65}, "birefringence_at_long_wavelengths": 0.024, "birefringence_at_589_nm": 0.022, "abbe_number": null, "onset_of_direct_absorption_at_1_per_μm_eV": 1.93, "onset_above_band_gap_eV": 0.42, "onset_of_direct_absorption_at_10_per_μm_eV": 3.13, "direct_absorption_at_589_nm_per_μm": 1.7, "efficiency_of_an_ideal_solar_cell_0.5_μm_thick_by_direct_absorption_percent": 17.7}, "structure": {"cell": {"a": 7.781, "c": 18.93}, "sites": [["Ca", "3a", 0, 0, 0], ["Mg", "3a", 0, 0, 0.3747], ["In", "3a", 0, 0, 0.7592], ["In", "9b", 0.1617, 0.8383, 0.2141], ["S", "3a", 0, 0, 0.1391], ["S", "3a", 0, 0, 0.623], ["S", "9b", 0.1537, 0.8463, 0.4651], ["S", "9b", 0.1844, 0.8156, 0.9586]], "relaxed_in": "r²SCAN", "starting_structure": "a calculated one from the Alexandria database"}, "ground_state": {"method": "r²SCAN", "program": "dft", "energy_above_hull_meV_per_atom": 55, "magnetic_order": "none"}, "notes_on_the_results": {"notes": ["Every transition is moved up by 0.43 eV, which makes the least direct gap 1.52 eV, as in HSE06. That is also its band gap.", "The transition across r²SCAN's least direct gap, at Γ, is forbidden or nearly so: its Kane energy 2|p|²/m is under 0.01 eV. The first transition at that point whose mean Kane energy is 1 eV or more lies 0.34 eV higher.", "Direct absorption that is under 1 per μm, but can still matter in a thick piece, begins at the least direct gap of 1.52 eV.", "Some polarisation reaches 1 per μm at 1.88 eV, and at 1.97 eV all of them do, a spread of 0.09 eV. By axis, it is first reached at 1.97 eV across c and 1.88 eV along c.", "Up to 9 eV, the mean ε₂, smoothed, has a peak of 10 at 6.4 eV.", "Light of 589 nm lies above the direct gap, so the index there is the real part of a complex one, which we haven't tested and which can change fast with the wavelength. The mean index rises by 0.0754 from 656 to 486 nm, for an Abbe number of 22.1, which doesn't count, since the crystal absorbs at or near those wavelengths.", "Sunlight (AM1.5G) offers 28.4 mA/cm² above the band gap of 1.52 eV, of which a film 500 nm thick on a mirror, with no reflection at its front, absorbs 16.0. With only the radiative loss of a perfect absorber with that gap, a film's efficiency would be 17.7%.", "The remaining notes are on the crystal's structure and ground state.", "At its size, the gap in r²SCAN is typically 20 to 40% too narrow, by our tests, and can be under half the real one."]}, "run_times": {"this_property": ["HSE06 single point with band energies (14 atoms, 4×4×4 k-mesh, bands at 2 k-points): 51 s on 16 vCPUs (AMD EPYC).", "r²SCAN single point with independent-particle optics, 2 runs (14 atoms, 4×4×4 k-mesh): 31 s (1 k-point for the optics, 26 empty bands) and 12 min (67 empty bands) on 4 vCPUs (AMD EPYC).", "Together these used 63 vCPU-minutes."]}}